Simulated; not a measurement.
{"what": "the O 1s XPS line, atom by atom", "series": ["the O 1s line in this stack, by the atom's bonds and depth, with typical atoms of the commonest and the most unlike bondings"], "stack": "SiO₂ on Si(111)", "model": "The clean cell has 273 atoms and is 11.5 × 13.3 Å in the plane. It repeats 18 Å of Si and 12 Å of amorphous SiO₂, with no vacuum. In the plane the Si has r²SCAN's lattice constant (a = 5.444 Å). The film is one small, fully bonded network of about 2.3 g/cm³, which stands in for the glass. The channel's atoms with one, two and three bonds to O number 10, 1 and 0 at interface 1, and 10, 0 and 0 at interface 2. The cell is one of 48 networks that were annealed by switching bonds under a model of springs, with six H atoms on chosen sorts of site. The learned potential PET-MAD relaxed the lowest, and r²SCAN chose among eight for a low energy, a clean gap, a small field in the channel and a usual density. The cell was aged until 47 anneals and pushes with PET-MAD proposed nothing that r²SCAN put 0.01 eV lower. r²SCAN then relaxed its atoms and its period. A real interface has many local structures, and this is only one.", "method": "XPS binding energies by ΔSCF in VASP 6.6.1, with plane waves to 420 eV and PAW potentials, in the screened hybrid HSE06, the meta-GGA r²SCAN and the GGA PBEsol, each self-consistent. A binding energy is the total energy with one core electron taken from one atom, less the ground state's, with the atoms held. The valence electrons relax about the hole. The hole is spherical and has no spin, and the other core electrons are frozen, so there are no multiplets, spin–orbit splittings, satellites or widths. The structures were relaxed beforehand in our DFT code's HSE06. The runs have the one k-point (¼, ¼, ¼). The electron leaves the cell, and the hole's periodic images are removed by this study's own solution of Komsa and Pasquarello's model, with the layers' calculated optical permittivities. That leaves a lone hole at its nearest interface, with the thick layer on each side going on for ever, and with any layer of under 8.5 Å between them as it is. No layer has free carriers. The PAW files are H, O and Si_GW. VASP's warning from BRMIX comes once, as a charged cell's run starts from neutral atoms' densities, and is harmless there. Where mixing didn't settle, a run went on by direct minimisation, and any error from FEXCP is that first try's.", "known_errors": "Against measurements, this study's HSE06 values (r²SCAN's at metals) were off on average by 0.32 eV (28.4%) in 55 shifts of atoms at interfaces or defects (with the right sign in 50 of the 51 of 0.3 eV or more), 0.33 eV (12.1%) in 16 shifts between layers (with the right sign in 16 of the 16 of 0.3 eV or more) and 0.42 eV (42% of a typical shift of 1 eV) in 38 lines counted from another element's or from a metal's Fermi level. Our marks are 25% with nine right signs in ten for each of the first two groups, and 0.5 eV for the third. By those, the first misses. Without GeO₂'s values, whose miss led us to change Ge's PAW file, the first group was 0.29 eV (26.6%) off, and the first misses. 49 more measured values have no calculated one. A measured peak's assignment to a bonding is itself often inferred, and some were measured on another shell, as Ga's and Ge's 3d. Of the shifts in the first two groups, O's 12 were 0.50 eV (32.1%) off. As a test of the frozen core, HSE06's shifts between gas molecules were set against all-electron ΔSCF in PySCF: O 1s was, on average over 15 shifts, 0.02 eV (1%) off. In r²SCAN, a cell of twice the area moved six shifts in three clean stacks by up to 0.04 eV (4% of a shift of 1 eV), and a 4 × 4 mesh of k-points by up to 0.01. A shift between two layers includes this model's interface dipole. Its error can only be judged from the band offsets, which have the functional's own error too. In our DFT code's HSE06 its barrier for holes from Si into amorphous SiO₂, as a mean over its interfaces, is 0.90 eV (20%) under the median of 4 laboratories' measurements.", "conventions": "A shift is positive where the binding energy is higher, and counts from a layer's mean line in the clean stack: O 1s from that of the amorphous SiO₂. A mean line is that of the layer's regular inner atoms, with their mean initial state and the mean screening of up to three of them. A shift's initial-state part is that of the core's Kohn–Sham level in the ground state, and its final-state part is the rest, which comes from how the hole is screened. Each binding energy is calculated as a difference from the same line in a gas, and put on an absolute scale by the measured O 1s at 539.9 eV in H₂O (as given in Huang, J. Chem. Theory Comput., 20, 7990, 2024). A shift uses no measured value. The valence edge of Si is its bulk's, at the layer's middle in the clean stack, in each functional's own bands, and a crystal's includes spin–orbit coupling. Its distance from this cell's last filled level is our DFT code's, with r²SCAN's for PBEsol. A measurement from the Fermi level is higher by that level's height over the edge. An IAO charge is an atom's charge in our DFT code's intrinsic atomic orbitals, in HSE06, without the hole. Atoms keep their numbers in the clean stack. A depth counts from the plane that divides two layers, which an interface's own atoms can lie on either side of. Both interfaces are Si(111) under SiO₂.", "mean_lines": [{"line": "O 1s", "layer": "amorphous SiO₂", "inner_atoms": 45, "of_which_a_hole_counts_in_the_mean": 3, "shift_eV": "the zero", "O 1s binding energy from the valence edge of Si, eV": {"HSE06": 532.16, "r²SCAN": 532.48, "PBEsol": 532.66}, "standard_deviation_of_their_initial_state_shifts_in_PBEsol_eV": 0.13, "slope_of_the_layer's_initial_state_shifts_along_z_in_PBEsol_eV_per_nm": 0.16, "part of the line that is screening by the other layers, in the continuum model, eV": -0.2}], "atoms_with_a_hole": [{"atom": "O228", "place": "0.6 Å into the amorphous SiO₂ from interface 1", "bonds_angstrom": {"Si186": 1.637, "Si139": 1.671}, "bond_angles_degrees": [139], "iao_charge": -0.9, "O 1s shift, eV": {"HSE06": -1.08, "r²SCAN": -1.09, "PBEsol": -1.1}, "parts_of_PBEsol's_shift_eV": {"initial_state": 0.16, "final_state": -1.26}}, {"atom": "O152", "place": "4.5 Å into the amorphous SiO₂ from interface 1", "bonds_angstrom": {"H153": 0.957, "Si162": 1.62}, "bond_angles_degrees": [118], "iao_charge": -0.85, "O 1s shift, eV": {"HSE06": 0.42, "r²SCAN": 0.42, "PBEsol": 0.36}, "parts_of_PBEsol's_shift_eV": {"initial_state": 0.03, "final_state": 0.33}}, {"atom": "O224", "place": "5.9 Å into the amorphous SiO₂ from interface 1", "bonds_angstrom": {"Si171": 1.589, "Si162": 1.604}, "bond_angles_degrees": [141], "iao_charge": -0.93, "O 1s shift, eV": {"HSE06": -0.15, "r²SCAN": -0.15, "PBEsol": -0.14}, "parts_of_PBEsol's_shift_eV": {"initial_state": -0.18, "final_state": 0.04}}, {"atom": "O241", "place": "6.0 Å into the amorphous SiO₂ from interface 1", "bonds_angstrom": {"Si163": 1.594, "Si157": 1.602}, "bond_angles_degrees": [164], "iao_charge": -0.92, "O 1s shift, eV": {"HSE06": 0.02, "r²SCAN": 0.03, "PBEsol": 0.03}, "parts_of_PBEsol's_shift_eV": {"initial_state": 0.02, "final_state": 0.01}}, {"atom": "O270", "place": "5.5 Å into the amorphous SiO₂ from interface 2", "bonds_angstrom": {"Si160": 1.603, "Si176": 1.607}, "bond_angles_degrees": [149], "iao_charge": -0.93, "O 1s shift, eV": {"HSE06": -0.06, "r²SCAN": -0.05, "PBEsol": -0.07}, "parts_of_PBEsol's_shift_eV": {"initial_state": -0.02, "final_state": -0.05}}], "agreement_of_the_functionals_on_those_shifts": {"margin": 0.1, "all methods": {"on_each_atom's_sign": {"agree": 3, "disagree": 0, "too_close_to_tell": 2}, "on_each_pair's_order": {"agree": 8, "disagree": 0, "too_close_to_tell": 2}}, "r²SCAN against HSE06": {"on_each_atom's_sign": {"agree": 3, "disagree": 0, "too_close_to_tell": 2}, "on_each_pair's_order": {"agree": 8, "disagree": 0, "too_close_to_tell": 2}, "mean_difference": 0.002, "mean_absolute_difference_as_percent_of_the_mean_size": 1.7, "mean_absolute_difference_in_changes_between_atoms_as_percent_of_their_mean_size": 1.6}, "PBEsol against HSE06": {"on_each_atom's_sign": {"agree": 3, "disagree": 0, "too_close_to_tell": 2}, "on_each_pair's_order": {"agree": 8, "disagree": 0, "too_close_to_tell": 2}, "mean_difference": -0.014, "mean_absolute_difference_as_percent_of_the_mean_size": 6.4, "mean_absolute_difference_in_changes_between_atoms_as_percent_of_their_mean_size": 5.4}}, "PBEsol's initial-state shifts of all the O atoms, with no hole": [{"layer": "amorphous SiO₂", "bonded_to": "one H and one Si", "atoms": 1, "mean_eV": 0.03}, {"layer": "amorphous SiO₂", "bonded_to": "two Si", "atoms": 84, "mean_eV": 0.02, "range_eV": [-0.31, 0.23]}], "median minutes for one hole on 32 CPUs, with each functional starting from the last one's orbitals": {"PBEsol": 5.5, "r²SCAN": 5.9, "HSE06": 20.4}, "run_times": ["single points of the ground state in VASP, in PBEsol, then r²SCAN, then HSE06 (273 atoms): 3,846 s on 32 vCPUs (AMD EPYC).", "single points with a core hole in VASP, in PBEsol, then r²SCAN, then HSE06, 5 runs (273 atoms): 1,756 to 2,151 s each on 32 vCPUs (AMD EPYC, Intel Xeon)."]}